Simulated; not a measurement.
{"formula": "Sc3MoO7", "space_group": "C222_1", "property": "relaxed structure and formation energy", "method": {"name": "r²SCAN+U (U = 2.7 eV on Mo)", "program": "dft", "known_error": "On oxides and halides with a U in our tests, it missed measured formation enthalpies by 0.03 eV per atom and volumes by 1% on average. Its competing phases and elements may have used any of our builds. Put on one zero, their energies agreed within 0.13 meV per atom in nine of ten, but about one magnetic run in fifty ended in another state."}, "notes": ["The hull is built from a list of measured and predicted phases of these elements, in the same method. Most of those were relaxed by a learned potential and then loosely by DFT, which in a few left the potential's cell as it was.", "The energies of the metals with a U, and of O₂, F₂ and Cl₂, each have a shift that is fitted to measured formation enthalpies.", "A label such as Sc1 counts that element's sites, in the structure's order.", "The formation energy is relative to hcp Sc (ferromagnetic in r²SCAN, unlike the real metal; the moments lower that metal by about 40 meV per Sc atom), Mo's fitted energy and O₂'s fitted energy.", "Our list of phases has no other structure of this formula, so none was compared.", "The gap in r²SCAN+U may be too narrow, but a U on Mo or W can also open a gap in a crystal that is really a metal.", "r²SCAN+U can choose the wrong magnetic order, or give one to a crystal that really has none.", "A U can give moments to a compound with one d electron that really has none, as it does the metal SrVO₃, and VO₂, whose ions really pair."], "caution": "Some of these results are doubtful; see the notes after them.", "structure": {"cell": {"a": 7.177, "b": 9.969, "c": 7.013}, "sites": [["Sc", "4a", 0.0437, 0, 0], ["Sc", "8c", 0.2298, 0.2653, 0.7571], ["Mo", "4a", 0.5055, 0, 0], ["O", "4b", 0, 0.1299, 0.25], ["O", "4b", 0, 0.5872, 0.25], ["O", "4b", 0, 0.8596, 0.25], ["O", "8c", 0.188, 0.3685, 0.0436], ["O", "8c", 0.2114, 0.3763, 0.4702]], "relaxed_in": "r²SCAN+U (U = 2.7 eV on Mo)", "before_relaxation": {"source": "a calculated one from the Alexandria database", "space_group": "C222_1", "cell": {"a": 7.257, "b": 10.078, "c": 7.1}, "sites": [["Sc", "4a", 0.0448, 0, 0], ["Sc", "8c", 0.2297, 0.2647, 0.7574], ["Mo", "4a", 0.5048, 0, 0], ["O", "4b", 0, 0.1292, 0.25], ["O", "4b", 0, 0.5882, 0.25], ["O", "4b", 0, 0.8591, 0.25], ["O", "8c", 0.1882, 0.3674, 0.0445], ["O", "8c", 0.2126, 0.3762, 0.4695]]}}, "values": {"formation_energy_eV_per_atom": -3.256, "energy_above_hull_meV_per_atom": 78, "band_gap_eV": 1.07, "gap_is_direct": false, "least_direct_gap_eV": 1.31, "density_g_per_cm3": 4.54, "volume_Å3_per_atom": 11.4, "magnetic_order": "ferromagnetic", "kind_of_order_is_decided_in_this_method": false, "net_moment_μB_per_formula_unit": 1.0, "dimensions_of_bonding": 3, "is_polar": false, "nearest_neighbours_Å": {"Mo–O": 1.88, "Sc–O": 2.07}, "neighbours": {"Sc1": "8 O (6 at 2.16 to 2.27 and 2 at 2.89 Å) [distorted ScO₈ cube]", "Sc2": "7 O at 2.07 to 2.30 Å", "Mo": "6 O (2 at 1.88, 2 at 1.96 and 2 at 2.00 Å) [MoO₆ octahedron, angles 78 to 100°]", "O1": "4 Sc at 2.20 Å", "O2": "2 Mo at 1.96 Å (127° apart) and 2 Sc at 2.21 Å", "O3": "4 Sc (2 at 2.07 and 2 at 2.27 Å)", "O4": "1 Mo at 1.88 Å and 3 Sc (1 at 2.09, 1 at 2.28 and 1 at 2.89 Å)", "O5": "1 Mo at 2.00 Å and 3 Sc (1 at 2.10, 1 at 2.16 and 1 at 2.30 Å)"}, "shortest_distances_of_other_pairs_Å": {"Sc–Sc": 3.3, "Sc–Mo": 3.31, "Mo–Mo": 3.51}, "lowest_mixture_of_other_formulas": [{"formula": "Sc2O3", "space_group": "Ia-3", "share_of_atoms": 0.606, "formation_energy_eV_per_atom": -3.946, "structure_is_from": "the Materials Project"}, {"formula": "Sc2Mo3O12", "space_group": "Pbcn", "share_of_atoms": 0.258, "formation_energy_eV_per_atom": -2.571, "structure_is_from": "the Materials Project"}, {"formula": "MoO2", "space_group": "P4_2/mnm", "share_of_atoms": 0.136, "formation_energy_eV_per_atom": -2.052, "structure_is_from": "the Materials Project"}], "energy_above_that_mixture_meV_per_atom": 78}, "notes_on_the_results": {"notes": ["A learned potential took the relaxation's first steps, and DFT finished it. Its relaxation looked for no distortion of lower symmetry, except any that an order of spins or orbitals brings. A separate calculation of its harmonic phonons, in the same method, gave an imaginary mode. That may mean that the crystal would distort at 0 K, but in a metal or a magnet it can also be only an error of that calculation. These values are for the structure as given.", "Through its 8 O, Sc1 shares edges with 10 Sc and 2 Mo. Through its 7 O, Sc2 shares edges with 7 Sc and 2 Mo, and corners with 1 Sc and 2 Mo. Through its 6 O, Mo shares edges with 6 Sc, and corners with 4 Sc and 2 Mo (Mo–O–Mo 127°).", "The magnetic order is undecided, since the lowest states are too close to rank with confidence.", "The gap depends on the order: in r²SCAN+U and on the same k-points, another state, with opposed spins and no net moment, has a gap that is 0.27 eV wider.", "Occupations of the d shells' natural orbitals, out of 1 for each spin, with U = 2.7 eV on Mo: Mo, majority 0.97, 0.42, 0.40, 0.33, 0.29 and minority 0.40, 0.38, 0.30, 0.26, 0.20.", "The electrons with a U may settle in several states, and this is the lowest that a search found in this cell.", "The band gap is indirect, from the zone-boundary point k = (0, 1, 0) to Γ. Both edges of the gap belong to the majority spin. The least direct gap within one spin lies at Γ. Here k is in the reciprocal axes of the conventional cell."]}, "run_times": {"relaxation_and_ground_state": ["The learned potential PET-MAD, first guess at the structure, which DFT may not use (22 atoms): 12 s on 4 vCPUs (Intel Xeon).", "r²SCAN+U single point, 9 runs (22 atoms): from 12 s (48 k-points, light settings) to 47 s (48 k-points, spin-polarised) on 4 vCPUs, summing to 4.0 min.", "r²SCAN+U single point, 11 runs (spin-polarised): from 23 s (44 atoms, 24 k-points, light settings) to 1.8 min (44 atoms, 108 k-points) on 16 vCPUs (AMD EPYC), summing to 7.3 min.", "r²SCAN+U search for the lowest filling of the orbitals, 2 runs (22 atoms, 8 k-points, spin-polarised, light settings): 14 s to 2.8 min each on 4 vCPUs.", "r²SCAN+U relaxation (22 atoms, 72 k-points, spin-polarised, 7 steps): 32 s on 16 vCPUs (AMD EPYC).", "r²SCAN+U single point with band energies, 2 runs (22 atoms, 6×6×6 k-mesh, spin-polarised): 32 s (bands at 8 k-points) and 37 s (bands at 53 k-points) on 16 vCPUs (AMD EPYC).", "Together these used 2.9 vCPU-hours."]}}